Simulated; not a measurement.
{"property": "XPS core-level shifts at a defect", "host": "zinc-blende AlAs", "formula": "AlAs", "space_group": "F-43m", "defect": "O on a site of As next to O on a site of As", "symbol": "O_As–O_As(+2)", "charge": 2, "series": ["Core-level shifts of O in zinc-blende AlAs", "Core-level shifts of the host's atoms around a guest on a site of As next to O on a site of As in zinc-blende AlAs"], "method": "Every value is calculated by DFT, and not measured, in the plane-wave PAW program VASP 6.6.1. The cell has 216 sites, on a lattice from r²SCAN in our DFT code, with one mean-value k-point, a cutoff of 410 eV and the PAW files Al_GW, As_GW and O. The start is the lowest state of this charge in an earlier search of many sites, shapes and spins, in r²SCAN and HSE06. Its relaxation is in the meta-GGA r²SCAN, as a closed shell. That state's bonds, charges and core levels are used to choose at most three atoms, within 5.5 Å of the defect. On that structure, r²SCAN, the screened hybrid HSE06 and the GGA PBEsol give each one's binding energy as the difference of two total energies (ΔSCF), without and with a whole core hole. Its electron leaves the cell, the valence electrons relax, and the atoms and the other core electrons are held. The hole has no spin, and there is no spin–orbit coupling. Such an energy holds a constant of the PAW file, so only its shift is given, from a reference in the same supercell. Our own code aligns each cell with the perfect one by its far atoms' core levels, and takes out the potential of a charged defect's images, as Kumagai and Oba's point charges (Phys. Rev. B 89, 195205) in the crystal's calculated static permittivity. Bader charges are from critic2, with the smooth valence density summed in the whole density's basins, so they can differ from all-electron ones. The warm-ups start from neutral atoms' density, which in a charged cell draws a harmless warning from VASP's mixer (BRMIX).", "definitions": "A positive shift is to a higher binding energy. It's that between two peaks of one sample, with one Fermi level, in the limit of few defects. A defect that moves the Fermi level also moves all the peaks together, which isn't counted. A charged defect's own potential is counted, with no screening by free carriers or by a nearby defect of the other sign. The initial-state part is from the Kohn–Sham core level in the ground state, and the screening part is the rest, which is negative where the electrons screen the hole better than at the reference. The final state is the one that an SCF with a closed shell reached, and there are no satellites, widths or intensities. Few atoms lie beside a dilute defect, so a shift doesn't show that its peak could be seen. A small v is a vacancy.", "lab_check": "This method missed its lab check, whose mark was a mean miss of 25%. On 36 shifts of a host's atom with one or two known bonds changed, r²SCAN's mean miss was 0.63 eV, or 56% of the measured shifts' mean size (59% in HSE06 and 52% in PBEsol). Of the 34 that were measured at 0.3 eV or more, it gave 33 the right sign and 1 almost no shift, but it gave the smaller shift of Si–H in silicon the wrong sign. All are lines of O, C, Si, Ge or As, so no metal's line was checked, and none was measured at a lone defect in a bulk crystal. They are of the same bond at a surface, at an interface or in a film, where its strain, screening and charge differ. Our shift was too large in 13 of the 14 where our defect was charged (mostly O–H), and too small in 15 of the 22 where it was neutral. On 6 shifts between two forms of a guest, mostly in heavily doped or implanted samples, r²SCAN's mean miss was 2.55 eV (89%), with every sign right. Most of that miss is from two shifts in SiO₂ between forms of opposite charge, which it made about 2.5 times too large.", "known_error": "In our tests in r²SCAN, a cell about twice as large moved 35 shifts at 16 charged defects by a mean 0.02 eV (1.5% of their mean size) and at most 0.08, and 12 shifts at 6 neutral ones by a mean 0.04 eV (6%) and at most 0.15, at a deep defect in silicon. A cutoff of 600 eV with harder PAW files for the light elements moved 20 shifts by a mean 0.01 eV (0.7%). Like atoms' core levels in the perfect cells differ by up to 0.04 eV, and mostly by under 0.01, so a shift of under 0.1 eV means little. Searching 61 defects again, with three times the random moves, found a lower state at 7 of their 183 stable charges (4%).", "notes": ["With one k-point, atoms that should be alike beside a deep defect in silicon can differ in their places and shifts, and the most shifted of them is the one given. This host has shown the same error.", "In our tests on a few gas molecules, the frozen core of this PAW file for Al put two Al 2p shifts a mean 0.15 eV (12%) off all-electron ΔSCF's in PySCF.", "This PAW file for As freezes the shallow 3d shell that holds the hole, which can put its shifts off, above all beside O or F. "], "lines": [{"line": "O 1s", "atom": "O1", "which": "the defect's own O", "neighbours_in_r²SCAN": "3 Al at 1.89 to 1.93 Å", "Bader_charge_in_r²SCAN_e": -1.72, "against": "the line of O_As(+1) in the same crystal", "shift_eV": {"r²SCAN": 0.25, "HSE06": 0.26, "PBEsol": 0.25}, "agreement_between_methods": "The three methods agree on the sign. They span 0.01 eV, or 4% of their mean size.", "parts_in_r²SCAN_eV": {"initial_state": 0.17, "screening": 0.08}, "alignment_and_images_included_in_r²SCAN_eV": 0.18, "reference_sites_in_r²SCAN": [{"neighbours": "3 Al at 1.93 Å", "Bader_charge_e": -1.73}], "shift_in_r²SCAN_in_a_cell_of_512_sites_eV": 0.28}, {"line": "Al 2p", "atom": "Al3", "which": "the Al whose bonds the defect changes most, or one of several such, which is on or near a site of its own, 1.9 Å from the nearest part of the defect", "neighbours_in_r²SCAN": "2 O at 1.89 Å and 2 As at 2.58 Å", "Bader_charge_in_r²SCAN_e": 2.2, "against": "the line of Al in the perfect crystal", "shift_eV": {"r²SCAN": 2.25, "HSE06": 2.25, "PBEsol": 2.04}, "agreement_between_methods": "The three methods agree on the sign. They span 0.21 eV, or 10% of their mean size.", "parts_in_r²SCAN_eV": {"initial_state": 1.88, "screening": 0.37}, "alignment_and_images_included_in_r²SCAN_eV": 0.38, "reference_sites_in_r²SCAN": [{"neighbours": "4 As at 2.46 Å", "Bader_charge_e": 1.99}], "shift_in_r²SCAN_in_a_cell_of_512_sites_eV": 2.26}, {"line": "As 3d", "atom": "As13", "which": "of the As at and around the defect, the one with the largest initial-state shift, which is on or near a site of its own, 3.8 Å from the nearest part of the defect", "neighbours_in_r²SCAN": "4 Al at 2.45 to 2.58 Å", "Bader_charge_in_r²SCAN_e": -1.95, "against": "the line of As in the perfect crystal", "shift_eV": {"r²SCAN": 0.64, "HSE06": 0.65, "PBEsol": 0.61}, "agreement_between_methods": "The three methods agree on the sign. They span 0.04 eV, or 6% of their mean size.", "parts_in_r²SCAN_eV": {"initial_state": 0.69, "screening": -0.05}, "alignment_and_images_included_in_r²SCAN_eV": 0.36, "reference_sites_in_r²SCAN": [{"neighbours": "4 Al at 2.46 Å", "Bader_charge_e": -1.99}], "shift_in_r²SCAN_in_a_cell_of_512_sites_eV": 0.65}], "structure_in_r²SCAN": {"shape": "One O lies 0.68 Å from a 4-fold site of As, with 3 Al at 1.89 to 1.93 Å. One O lies 0.68 Å from a 4-fold site of As, with 3 Al at 1.89 to 1.94 Å. Those two atoms are 2.94 Å apart.", "largest_force_eV_per_Å": 0.03, "triplet_above_the_closed_shell_at_this_structure_and_k_point_eV": 1.67, "nearest_and_most_shifted_atoms": {"columns": "atom, x, y and z (Å from the defect's middle), Bader charge (e), and initial-state shift (eV; Al 2p, As 3d and O 1s) from its own site in the perfect crystal, or for one of the defect's own atoms from its reference", "rows": ["O1 -1.039 1.038 0.000 -1.72 +0.17", "O2 1.039 -1.038 0.000 -1.72 +0.18", "Al3 0.000 0.000 1.193 +2.20 +1.88", "Al4 2.511 -0.161 -0.899 +2.08 +1.20", "Al5 -2.510 0.162 -0.899 +2.08 +1.20", "Al6 -0.162 2.510 -0.899 +2.08 +1.20", "Al7 0.161 -2.510 -0.899 +2.08 +1.20", "As8 -1.372 -1.372 -2.417 -1.98 +0.45", "As9 1.372 1.373 -2.417 -1.98 +0.45", "Al10 3.187 -3.187 2.157 +1.91 +1.08", "Al11 -3.188 3.188 2.157 +1.90 +1.08", "As12 -1.306 -1.305 2.995 -1.95 +0.69", "As13 1.305 1.305 2.995 -1.95 +0.69", "As14 -4.115 -1.291 0.399 -1.96 +0.52", "As15 1.290 4.115 0.399 -1.96 +0.52", "As16 4.115 1.292 0.399 -1.96 +0.52"]}, "references": {"O_As(+1)": "One O lies 0.59 Å from a 4-fold site of As, with 3 Al at 1.93 Å."}, "primitive_cell_Å": ["2.8394 -2.8394 0.0000", "-2.8394 0.0000 -2.8393", "2.8394 2.8394 0.0000"], "supercell_matrix": [[-3, -6, -3], [-3, 0, 3], [-3, 0, -3]], "nearest_image_Å": 17}, "run_times": ["r²SCAN relaxation in VASP, with core levels and a triplet's single point, 2 runs (216 atoms): 1,169 to 1,642 s each on 16 vCPUs (AMD EPYC).", "r²SCAN relaxation of the perfect cell in VASP, with core levels (216 atoms): 523 s on 16 vCPUs (AMD EPYC).", "r²SCAN single point in VASP, and its Bader charges in critic2, 3 runs (216 atoms): 444 to 498 s each on 16 vCPUs (AMD EPYC).", "r²SCAN single points without a core hole and with each, in VASP, from a semilocal warm-up, 4 runs (216 atoms): 763 to 1,602 s each on 16 vCPUs (AMD EPYC, Intel Xeon).", "HSE06 single point without a core hole, in VASP, from a semilocal warm-up, 3 runs (216 atoms): 1,238 to 2,226 s each on 16 vCPUs (AMD EPYC).", "HSE06 single point with a core hole, in VASP, from a semilocal warm-up, 6 runs (216 atoms): 1,483 to 2,755 s each on 16 vCPUs (AMD EPYC).", "PBEsol single points without a core hole and with each, in VASP, from a semilocal warm-up, 4 runs (216 atoms): 350 to 1,233 s each on 16 vCPUs (AMD EPYC, Intel Xeon).", "PBEsol single point without a core hole, in VASP, from a semilocal warm-up (216 atoms): 235 s on 16 vCPUs (AMD EPYC).", "r²SCAN relaxation in VASP, with core levels and a triplet's single point, 2 runs (512 atoms): 7,566 to 9,633 s each on 32 vCPUs (Intel Xeon).", "r²SCAN relaxation of the perfect cell in VASP, with core levels (512 atoms): 1,897 s on 32 vCPUs (AMD EPYC).", "r²SCAN single points without a core hole and with each, in VASP, from a semilocal warm-up, 4 runs (512 atoms): 2,676 to 6,739 s each on 32 vCPUs (AMD EPYC, Intel Xeon)."]}